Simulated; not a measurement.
{"formula": "PdIn", "space_group": "Pm-3m", "property": "vacancy", "of": {"defect": "In vacancy", "ends_as": "Pd on In's site beside a vacancy of Pd", "charge": 0}, "method": {"name": "r²SCAN supercell, relaxed in a fixed cell", "program": "dft", "known_error": "In 25 pure metals the vacancy's energy was 0.3 eV from the measured one on average and up to 1.1 eV off; no alloy or metallic compound was checked, and of magnetic compounds only two oxides, whose O vacancies were 0.3 and 0.9 eV too high."}, "notes": ["It is in a supercell of 54 atoms that repeats every 9.8 Å.", "In the compound the chemical potential of In is at most its element's, and wherever it is lower, the vacancy costs less by as much.", "The remaining notes are on the crystal's structure and ground state.", "A real form can lie above another if it is made at high pressure or temperature. DFT can also misrank two forms, as r²SCAN puts rutile above anatase, and hcp Co above bcc."], "caution": "The crystal's structure or ground state is in some doubt; see the notes after the results.", "values": {"formation_energy_with_its_atom_put_in_its_element_eV": 0.94, "the_same_with_no_atom_moved_eV": 1.7, "element_as": "tetragonal In (space group I4/mmm)", "change_of_net_moment_muB": 0.0}, "structure": {"cell": {"a": 3.267}, "sites": [["Pd", "1a", 0, 0, 0], ["In", "1b", 0.5, 0.5, 0.5]], "relaxed_in": "r²SCAN", "starting_structure": "a calculated one from the Materials Project"}, "ground_state": {"method": "r²SCAN", "program": "dft", "energy_above_hull_meV_per_atom": 6, "magnetic_order": "none"}, "notes_on_the_results": {"notes": ["Relaxing moves the nearest atoms: 8 Pd by between 2.79 Å inwards and 0.21 Å outwards; 6 In by 0.26 Å inwards on average. One Pd atom moves into the empty site and leaves its own, so the defect is an antisite beside a vacancy of Pd. The distances that shorten by 0.4 Å or more, to under 3.6 Å, are 3 Pd–Pd from 4.62 to 2.97 Å, 3 In–Pd from 5.42 to 3.06 Å and 1 Pd–Pd from 5.66 to 3.08 Å.", "A learned potential (PET-OMat) gave DFT its first guess. It also pushed the atoms around this vacancy to look for other minima, and the lowest that it reached in that way led DFT to the form that counts. Such a search can miss a still lower one. Also relaxed: the same site from its first guess, 0.57 eV higher (its largest move is In's 0.13 Å).", "The remaining notes are on the crystal's structure and ground state.", "Another structure of this formula, one built by analogy with a form of PdAl, in space group P2_13, lies 6 meV per atom below the crystal."]}, "run_times": {"this_property": ["The learned potential PET-OMat, relaxations of a supercell with a vacancy (53 atoms, 1 defect position): 25 s on 16 vCPUs (AMD EPYC).", "r²SCAN relaxation in a fixed cell, 3 runs (3×3×3 k-mesh): from 22 s (53 atoms, 4 steps) to 50 s (53 atoms, 5 steps) on 16 vCPUs (AMD EPYC), summing to 1.7 min.", "r²SCAN single point, 5 runs (53 atoms): from 22 s (3×3×3 k-mesh, spin-polarised) to 3.1 min (256 k-points) on 16 vCPUs (AMD EPYC), summing to 5.7 min.", "r²SCAN single point, 3 runs: from 4 s (2 atoms, 9×9×9 k-mesh) to 23 s (53 atoms, 3×3×3 k-mesh) on 4 vCPUs (AMD EPYC), summing to 33 s.", "Together these used 2.1 vCPU-hours.", "Its runs, timed or not, include those on the perfect crystal, but not any shared ones behind its element's energy."]}}